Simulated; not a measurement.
{"material": "amorphous SiO₂/largely crystalline HfO₂ with an oxide layer of 75% P and 25% Ba", "family": "dipole layers between amorphous silica and largely crystalline hafnia", "design": {"dopant": "P", "codopant": "Ba", "share": 25}, "added_cations_1e14_per_cm2": {"Ba": 1.81, "P": 5.44}, "method": "Learned potentials made this structure. NEP89 quenched the two films, and PET-MAD relaxed them, and then, with every mass set to 25 u, melted the middle of the stack at 5000 K, held it at 3200 K for 4.5 ps, cooled it to 1400 K in 9 ps and then to 100 K, and relaxed it. r²SCAN at 500 eV (PAW, Γ point, dipole correction) then relaxed it for up to 12 steps, towards 0.12 eV/Å. Atoms tagged 0 stayed where the potentials put them, and those tagged 2 moved as one body. The undoped stacks' and crystalline oxides' values were calculated beforehand in the DFT code, with the same PAW files. A threshold shift is the vacuum step of a blank, which is the same stack with a layer of HfO₂, less this stack's. In trials with P alone, no chain of bonds joined the silica to the hafnia in 3 of 16 cells. The shift of such a cell is that of two separate faces with the oxide between them, and not of a bonded gate stack.", "check_against_measurements": "This method missed its check: for six elements, differences between mean shifts were 0.32 V off, where 0.25 was allowed and predicting no change gives 0.44. That supports a large change's direction, and not its size. The other quantities are unchecked. No measured shift was compared for Ba. No measured shift was compared for P.", "limits": "There is no silicon channel, gate metal or fixed charge, and the layer was put at the interface by hand. The potentials have no explicit long-range electrostatics. PET-MAD's energies favour large dipoles more than r²SCAN's do, so it probably exaggerates differences between layers. The slab's free faces can set its gap. The melt's height is fixed by an assumed volume for each oxide, which the added thickness mostly repeats.", "note": "This is one small glass. Its step scatters from glass to glass by 0.6 to 1.2 V, depending on the layer, so only the mean of many is a prediction. A state's shares are as the DFT code divides it among the atoms, and another division would give other shares.", "zero_of_the_shifts": "The blank only adds HfO₂ to HfO₂, which should shift nothing, yet its vacuum step lies 0.26 ± 0.05 V from that of the stack with no layer, for an unknown cause. So the zero of these shifts is unsure by about that much, and those from the blank were mostly more negative than the measured ones.", "threshold_shift_of_all_cells_V": {"mean": -0.817, "standard_error": 0.097, "cells": 127, "mean_from_the_stack_with_no_layer": -0.553}, "r2SCAN": {"vacuum_step_hafnia_less_silica_eV": -1.183, "slab_gap_eV": 3.953, "highest_filled_state_shares": {"O": 0.9, "Si": 0.05, "Hf": 0.0, "P": 0.0, "Ba": 0.05}, "lowest_empty_state_shares": {"O": 0.38, "Si": 0.0, "Hf": 0.62, "P": 0.0, "Ba": 0.0}, "threshold_shift_V": 0.233, "largest_force_left_eV_per_angstrom": 0.078, "dopants": {"Ba": {"effective_coordination_number": 6.05, "oxygen_bond_angstrom": 2.691, "share_of_its_oxygens_on_Si": 0.45, "share_of_its_oxygens_on_Hf": 0.36}, "P": {"effective_coordination_number": 3.9, "oxygen_bond_angstrom": 1.535, "share_of_its_oxygens_on_Si": 0.0, "share_of_its_oxygens_on_Hf": 0.78}}, "Si_O_Si_bridges": 46, "oxygens_on_one_Si": 4, "O_O_bonds": 0}, "structure_from_the_learned_potentials": {"cell_angstrom": [10.5, 10.5, 30.0], "elements": "O O O O Si O O Si O O O Si O O Si O O Si O O O O O O O O O O Si O Si O Si O O Si O Si O O O O Si O Si O O Si O O Si Si Si O O Si O O O O O Si Si O Si Si O Si Si Si O O O O O O O O O O Hf Hf Hf Hf Hf O Hf O O Hf Hf O O O O O O O O Hf O O O Hf Hf O Hf O O Hf Hf O Hf O O Hf O O O O O O Hf O O Hf Hf Hf O O Hf Hf Hf O Hf O O O O O O O O O O O P O O O P O O O O O O P O O O O Ba P O P O Ba P", "tags": "0100001010110000100011001011011001110111011010101010100011111110001101102121212122212111221212222211221212211112222121111221121121112222111112211111111111111111111111111", "positions_angstrom": [[1.927, 1.31, 7.578], [6.625, 6.358, 12.24], [3.949, 4.829, 5.807], [0.362, 1.265, 5.457], [1.901, 1.433, 5.945], [4.692, 8.739, 5.323], [4.819, 6.17, 14.286], [2.369, 4.428, 5.937], [1.22, 1.619, 12.253], [0.579, 6.617, 7.38], [0.251, 6.618, 11.751], [5.167, 5.83, 12.724], [9.398, 4.539, 7.158], [5.057, 4.369, 8.007], [8.849, 8.543, 6.002], [2.846, 0.21, 5.43], [0.759, 9.52, 11.949], [0.757, 1.27, 8.694], [10.086, 7.746, 5.281], [2.122, 8.178, 5.802], [6.718, 0.38, 11.547], [8.67, 4.976, 11.335], [7.41, 8.107, 5.37], [7.438, 3.297, 8.383], [5.386, 2.911, 10.131], [5.612, 6.641, 6.616], [4.856, 7.939, 9.523], [2.448, 8.24, 10.462], [5.364, 5.053, 6.576], [0.496, 4.043, 11.85], [4.424, 3.013, 11.431], [6.166, 9.104, 7.441], [8.04, 3.655, 6.906], [2.884, 3.37, 11.101], [0.062, 5.133, 9.476], [8.906, 8.298, 9.192], [9.86, 1.13, 7.89], [0.125, 0.438, 12.425], [4.423, 1.445, 11.883], [0.783, 2.501, 9.729], [2.357, 2.89, 5.383], [8.212, 9.64, 9.791], [7.49, 5.977, 10.9], [6.804, 4.389, 6.095], [1.36, 2.84, 11.202], [1.598, 4.3, 7.392], [4.528, 9.302, 11.758], [5.981, 8.136, 6.133], [9.34, 0.804, 11.477], [1.528, 5.65, 5.182], [5.172, 0.184, 11.163], [9.491, 1.085, 6.302], [6.123, 3.914, 9.12], [8.904, 10.156, 5.851], [3.611, 9.394, 7.629], [0.962, 7.053, 5.863], [4.936, 4.22, 12.429], [10.449, 8.266, 9.624], [8.106, 7.125, 9.961], [1.186, 10.481, 9.588], [6.435, 5.236, 9.954], [8.151, 10.191, 11.321], [3.98, 8.026, 10.9], [8.875, 8.168, 7.576], [4.966, 9.235, 8.52], [0.256, 5.11, 7.896], [4.06, 6.674, 11.819], [10.252, 5.308, 11.069], [3.306, 9.262, 6.029], [1.076, 9.085, 10.409], [5.06, 0.023, 9.528], [8.444, 2.309, 6.082], [2.552, 6.509, 24.756], [1.875, 9.074, 18.585], [2.548, 1.26, 24.759], [5.912, 0.015, 21.202], [6.05, 8.949, 24.815], [2.815, 5.043, 21.115], [4.297, 1.299, 22.805], [6.297, 1.043, 16.612], [9.551, 5.138, 23.284], [4.3, 2.552, 24.389], [0.801, 7.801, 24.386], [2.259, 4.198, 19.335], [7.799, 7.802, 24.386], [4.729, 0.546, 18.825], [9.646, 6.524, 19.466], [2.74, 0.144, 20.852], [7.799, 1.302, 22.804], [0.8, 2.551, 24.387], [4.468, 1.402, 20.75], [2.551, 8.95, 24.818], [3.54, 5.8, 18.699], [0.802, 4.023, 22.998], [0.796, 1.3, 22.803], [2.55, 3.7, 24.816], [9.549, 6.506, 24.757], [7.797, 6.551, 22.802], [10.497, 8.064, 20.246], [0.805, 9.842, 20.324], [6.048, 6.508, 24.756], [9.55, 3.697, 24.81], [3.933, 7.99, 17.364], [2.552, 10.388, 23.29], [7.751, 0.806, 20.756], [6.05, 1.259, 24.759], [6.05, 5.138, 23.286], [9.11, 5.196, 20.887], [9.531, 10.46, 21.208], [4.467, 6.252, 16.27], [4.977, 2.194, 17.672], [7.8, 9.274, 22.999], [6.05, 10.388, 23.289], [9.551, 8.946, 24.81], [6.051, 3.7, 24.813], [7.49, 4.118, 20.252], [4.298, 6.549, 22.8], [3.879, 2.86, 19.378], [3.402, 1.908, 16.457], [6.379, 2.435, 20.676], [3.432, 8.023, 20.474], [4.3, 4.022, 22.999], [4.3, 7.8, 24.386], [8.246, 5.054, 18.467], [9.884, 2.655, 17.62], [7.8, 2.552, 24.387], [8.88, 9.244, 14.409], [1.945, 7.118, 17.829], [4.3, 9.272, 23.0], [2.479, 6.32, 16.115], [4.271, 6.291, 20.622], [3.877, 9.194, 18.981], [9.552, 10.388, 23.287], [0.804, 9.274, 23.0], [2.55, 5.137, 23.286], [7.8, 4.024, 22.998], [6.598, 9.097, 17.186], [7.601, 10.105, 19.15], [6.042, 5.281, 20.981], [6.268, 5.887, 17.164], [10.173, 5.618, 15.25], [9.55, 1.256, 24.759], [0.799, 6.549, 22.802], [6.406, 3.633, 18.265], [8.39, 9.098, 12.499], [8.445, 7.519, 15.593], [7.196, 4.683, 17.35], [0.732, 2.969, 19.788], [1.962, 3.728, 17.346], [8.586, 10.449, 16.235], [9.893, 7.017, 15.735], [8.83, 2.361, 19.85], [0.951, 5.759, 19.014], [0.12, 0.708, 19.008], [2.188, 3.538, 14.848], [7.697, 4.071, 16.104], [10.407, 7.2, 17.218], [2.862, 3.353, 16.165], [8.1, 7.693, 18.746], [0.126, 8.087, 14.845], [10.098, 0.344, 13.952], [5.788, 8.294, 19.378], [9.894, 2.968, 15.152], [10.179, 2.179, 18.991], [4.246, 4.122, 16.401], [7.06, 8.762, 18.68], [6.796, 9.759, 14.801], [1.775, 6.098, 13.545], [7.07, 10.287, 16.198]]}, "structure_after_r2SCAN": {"cell_angstrom": [10.5, 10.5, 30.0], "elements": "O O O O Si O O Si O O O Si O O Si O O Si O O O O O O O O O O Si O Si O Si O O Si O Si O O O O Si O Si O O Si O O Si Si Si O O Si O O O O O Si Si O Si Si O Si Si Si O O O O O O O O O O Hf Hf Hf Hf Hf O Hf O O Hf Hf O O O O O O O O Hf O O O Hf Hf O Hf O O Hf Hf O Hf O O Hf O O O O O O Hf O O Hf Hf Hf O O Hf Hf Hf O Hf O O O O O O O O O O O P O O O P O O O O O O P O O O O Ba P O P O Ba P", "tags": "0100001010110000100011001011011001110111011010101010100011111110001101102121212122212111221212222211221212211112222121111221121121112222111112211111111111111111111111111", "positions_angstrom": [[1.927, 1.31, 7.578], [6.668, 6.344, 12.224], [3.949, 4.829, 5.807], [0.362, 1.265, 5.457], [1.901, 1.433, 5.945], [4.692, 8.739, 5.323], [4.811, 6.105, 14.198], [2.369, 4.428, 5.937], [1.192, 1.625, 12.242], [0.579, 6.617, 7.38], [0.236, 6.638, 11.756], [5.208, 5.79, 12.661], [9.398, 4.539, 7.158], [5.057, 4.369, 8.007], [8.849, 8.543, 6.002], [2.846, 0.21, 5.43], [0.849, 9.504, 11.903], [0.757, 1.27, 8.694], [10.086, 7.746, 5.281], [2.122, 8.178, 5.802], [6.739, 0.336, 11.557], [8.694, 4.961, 11.294], [7.41, 8.107, 5.37], [7.438, 3.297, 8.383], [5.393, 2.86, 10.095], [5.612, 6.641, 6.616], [4.891, 7.923, 9.492], [2.474, 8.202, 10.39], [5.364, 5.053, 6.576], [0.541, 4.066, 11.828], [4.447, 2.973, 11.403], [6.166, 9.104, 7.441], [8.04, 3.655, 6.906], [2.908, 3.327, 11.058], [0.088, 5.148, 9.474], [8.895, 8.294, 9.179], [9.86, 1.13, 7.89], [0.151, 0.387, 12.358], [4.452, 1.419, 11.89], [0.775, 2.499, 9.726], [2.357, 2.89, 5.383], [8.181, 9.649, 9.712], [7.507, 5.958, 10.874], [6.804, 4.389, 6.095], [1.377, 2.842, 11.187], [1.598, 4.3, 7.392], [4.526, 9.266, 11.737], [5.981, 8.136, 6.133], [9.365, 0.766, 11.413], [1.528, 5.65, 5.182], [5.188, 0.152, 11.169], [9.491, 1.085, 6.302], [6.12, 3.894, 9.112], [8.904, 10.156, 5.851], [3.611, 9.394, 7.629], [0.962, 7.053, 5.863], [4.982, 4.184, 12.37], [10.434, 8.263, 9.626], [8.09, 7.109, 9.92], [1.195, 10.468, 9.56], [6.432, 5.202, 9.966], [8.166, 10.164, 11.25], [4.003, 7.997, 10.853], [8.875, 8.168, 7.576], [4.966, 9.235, 8.52], [0.256, 5.11, 7.896], [4.11, 6.629, 11.733], [10.269, 5.326, 11.061], [3.306, 9.262, 6.029], [1.108, 9.059, 10.359], [5.065, 0.013, 9.535], [8.444, 2.309, 6.082], [2.65, 6.126, 24.316], [1.982, 9.036, 18.155], [2.646, 0.877, 24.319], [6.001, -0.282, 20.78], [6.148, 8.566, 24.374], [2.949, 4.661, 20.675], [4.395, 0.916, 22.364], [6.365, 0.696, 16.323], [9.648, 4.755, 22.844], [4.398, 2.169, 23.948], [0.899, 7.418, 23.946], [2.332, 3.873, 18.88], [7.897, 7.419, 23.946], [4.854, 0.312, 18.468], [9.739, 6.205, 19.083], [2.889, -0.236, 20.433], [7.897, 0.919, 22.364], [0.898, 2.168, 23.947], [4.635, 1.2, 20.352], [2.648, 8.567, 24.378], [3.704, 5.441, 18.28], [0.9, 3.64, 22.558], [0.894, 0.918, 22.362], [2.648, 3.318, 24.376], [9.647, 6.123, 24.316], [7.895, 6.168, 22.361], [10.73, 7.77, 19.678], [0.904, 9.595, 19.885], [6.146, 6.125, 24.316], [9.648, 3.314, 24.369], [3.999, 7.791, 17.171], [2.65, 10.005, 22.849], [7.855, 0.488, 20.333], [6.148, 0.876, 24.319], [6.148, 4.755, 22.845], [9.233, 4.85, 20.496], [9.606, 10.097, 20.776], [4.472, 6.042, 16.194], [5.059, 1.939, 17.252], [7.898, 8.892, 22.558], [6.148, 10.005, 22.848], [9.648, 8.563, 24.37], [6.148, 3.317, 24.373], [7.608, 3.815, 19.84], [4.396, 6.166, 22.359], [3.974, 2.579, 18.946], [3.548, 1.636, 15.959], [6.478, 2.144, 20.293], [3.216, 7.533, 19.882], [4.398, 3.64, 22.559], [4.398, 7.417, 23.946], [8.382, 4.752, 18.067], [9.927, 2.43, 17.244], [7.898, 2.169, 23.947], [9.004, 9.028, 14.229], [2.011, 6.981, 17.734], [4.398, 8.89, 22.56], [2.48, 6.146, 16.008], [4.357, 5.959, 20.196], [3.918, 9.026, 18.753], [9.65, 10.005, 22.846], [0.902, 8.891, 22.56], [2.648, 4.754, 22.846], [7.897, 3.641, 22.557], [6.594, 8.714, 16.918], [7.667, 9.731, 18.801], [6.13, 4.94, 20.555], [6.362, 5.623, 16.884], [10.336, 5.435, 15.019], [9.648, 0.873, 24.319], [0.897, 6.166, 22.362], [6.543, 3.319, 17.858], [8.483, 8.997, 12.324], [8.544, 7.239, 15.33], [7.296, 4.42, 16.968], [0.833, 2.634, 19.383], [2.042, 3.374, 16.892], [8.628, 10.062, 16.09], [10.0, 6.806, 15.528], [8.915, 2.064, 19.474], [1.047, 5.413, 18.672], [0.142, 0.42, 18.567], [2.403, 3.395, 14.409], [7.777, 3.87, 15.689], [10.443, 6.97, 17.029], [3.011, 3.093, 15.734], [8.08, 7.308, 18.531], [0.248, 7.921, 14.714], [10.12, 0.22, 13.872], [5.792, 7.978, 19.158], [10.075, 2.882, 14.795], [10.246, 1.895, 18.58], [4.359, 3.858, 16.086], [7.064, 8.394, 18.411], [6.887, 9.432, 14.55], [1.923, 6.072, 13.428], [7.12, 9.922, 15.963]]}, "run_times": ["melt and quench of 2 cells with the learned potential PET-MAD, 64 runs (169 atoms): 2,009 to 7,471 s each on 4 vCPUs (AMD EPYC, Intel Xeon).", "r²SCAN relaxation, 128 runs (169 atoms): 152 to 1,384 s each on 16 vCPUs (AMD EPYC, Intel Xeon).", "HSE06 single point, 4 runs (169 atoms): 619 to 763 s each on 16 vCPUs (AMD EPYC)."]}